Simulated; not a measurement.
{"formula": "Y2Zn2Sn", "space_group": "Cmmm", "property": "Mössbauer parameters", "of": {"nucleus": "119Sn"}, "method": {"name": "r²SCAN", "program": "dft", "known_error": "In our tests its isomer shifts missed 27 measured ones by 0.12 mm/s on average, and its splittings were typically a quarter off, and too large for tin(II)."}, "notes": ["The parameters are for atoms at rest. Velocities are for the γ ray of 23.87 keV. The splitting has the sign of eQVzz, for the excited level's tabulated quadrupole moment Q of −132 mb (Stone, IAEA, INDC(NDS)-0833, 2021).", "The isomer shift is against CaSnO₃ or SnO₂, from the density at the nucleus by a straight line that is fitted to the measured shifts of 27 sites. How well it ranks similar crystals hasn't been tested.", "Spin–orbit coupling is left out, which can move the gradients at and beside Sn. In our tests it moved some heavy elements' by next to nothing, and Bi's in Bi₂Se₃ by over half."], "values": {"sites": {"Sn": {"isomer_shift_mm_per_s": 1.81, "quadrupole_splitting_mm_per_s": 1.26, "Vzz_1e21_V_per_m2": -14.2, "asymmetry": 0.69, "Vzz_axis": "along a"}}}, "structure": {"cell": {"a": 4.403, "b": 13.856, "c": 3.661}, "sites": [["Y", "4i", 0, 0.126, 0], ["Zn", "4j", 0, 0.2956, 0.5], ["Sn", "2c", 0.5, 0, 0.5]], "relaxed_in": "r²SCAN", "starting_structure": "a calculated one from the Alexandria database"}, "ground_state": {"method": "r²SCAN", "program": "dft", "energy_above_hull_meV_per_atom": 59, "magnetic_order": "none"}, "notes_on_the_results": {"notes": ["By Löwdin's projections, Sn's valence shell holds 1.45 s and 3.33 p electrons, of which the p orbital along the axis of Vzz holds 1.19 electrons, and the two across it 1.07 each on average. These counts move charge from anions to cations, so they compare only between sites with like neighbours, and to about 0.03 electron. In our tests an imbalance of under 0.2 electron followed the gradient poorly. In a few test crystals an s electron was worth about +3.6 mm/s of shift, and a p electron −0.4."]}, "run_times": {"this_property": ["r²SCAN single point with electric field gradients (5 atoms, 3,528 k-points): 15 s on 16 vCPUs (AMD EPYC).", "r²SCAN single point with electric field gradients (5 atoms, 1,728 k-points): 29 s on 4 vCPUs (AMD EPYC).", "r²SCAN single point (5 atoms, 792 k-points): 18 s on 4 vCPUs (AMD EPYC).", "Together these used 7.1 vCPU-minutes."]}}